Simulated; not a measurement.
{"formula": "SrAu3Ge3", "space_group": "P2_1/m", "property": "plasma frequency and Fermi velocity", "method": {"name": "r²SCAN", "program": "The DFT code and BoltzTraP2 26.3.1", "known_error": "In our tests on 28 metals, its plasma frequencies missed the measured ones by 13% in the median and were mostly too high, most of all in the magnets Fe and FeSn, at 1.7 and 2.6 times the measured."}, "notes": ["BoltzTraP2 interpolated the bands from 10013 irreducible k-points. The sums over the Fermi surface are at 300 K, without spin–orbit coupling. The plasma frequency is Drude's, unscreened. All electrons are taken to have one mean free path λ, which isn't calculated. Correlations that make electrons heavier are left out."], "structure": {"cell": {"a": 8.146, "b": 4.629, "c": 9.464, "beta": 112.38}, "sites": [["Sr", "2e", 0.1468, 0.25, 0.2838], ["Au", "2e", 0.1372, 0.25, 0.9176], ["Au", "2e", 0.556, 0.25, 0.7087], ["Au", "2e", 0.8932, 0.25, 0.4838], ["Ge", "2e", 0.2232, 0.25, 0.6861], ["Ge", "2e", 0.5681, 0.25, 0.4236], ["Ge", "2e", 0.8071, 0.25, 0.9656]], "relaxed_in": "r²SCAN", "starting_structure": "a calculated one from the Alexandria database"}, "values": {"plasma_frequency_eV": 2.69, "rms_fermi_velocity_1e5_m_per_s": 4.8, "resistivity_times_mean_free_path_1e-16_ohm_m2": 34.7, "lowest_plasma_frequency_eV": 2.25, "highest_plasma_frequency_eV": 3.25, "resistivity_times_mean_free_path_along_best_axis_1e-16_ohm_m2": 24.6, "resistivity_times_mean_free_path_along_worst_axis_1e-16_ohm_m2": 47.2}, "ground_state": {"method": "r²SCAN", "program": "dft", "energy_above_hull_meV_per_atom": 137, "magnetic_order": "none"}, "notes_on_the_results": {"notes": ["The plasma frequency is 3.25 eV along b, 2.49 at 8° from the normal to the bc plane and 2.25 at 8° from c, with a root mean square of 2.69. On their own k-mesh, these sums have 0.28 states per eV and atom at the Fermi level.", "The resistivity times λ is 24.6 × 10⁻¹⁶ Ω m² along b, 40.6 at 7° from the normal to the bc plane and 47.2 at 7° from c, with a harmonic mean of 34.7."]}, "run_times": {"this_property": ["r²SCAN single point with band energies, 24 runs (14 atoms, 144 k-points): from 14 s (bands at 72 k-points) to 2.5 min (bands at 891 k-points) on 16 vCPUs, summing to 33 min.", "BoltzTraP2, band interpolation and Boltzmann transport, 4 runs (14 atoms, 7 bands): from 2 s (72 irreducible k-points) to 8 s (1,298 irreducible k-points) on 4 vCPUs (Intel Xeon), summing to 17 s.", "BoltzTraP2, band interpolation and Boltzmann transport, 2 runs (14 atoms, 7 bands): 37 s (3,564 irreducible k-points) and 4.7 min (10,013 irreducible k-points) on 32 vCPUs.", "Together these used 12 vCPU-hours."]}}